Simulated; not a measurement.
{"property": "energy of a planar fault", "host": "ZnS", "host_structure": "zinc-blende", "fault": "intrinsic stacking fault on (1 1 1)", "series": ["The intrinsic stacking fault on (1 1 1) in zinc-blende crystals", "Planar faults in zinc-blende ZnS"], "definition": "The energy is the excess over the perfect crystal, for each unit of the fault's area.", "method": "r²SCAN, with plane waves and PAW, in a periodic cell of 28 atoms with no vacuum, and one fault in its 44 Å. The stacking defines the structure, so none was searched for. The atoms and the cell relaxed along the normal, keeping the threefold symmetry. The plane waves faded out smoothly about a cutoff of 360 eV, with Gaussian smearing of 0.01 eV, and energies are taken to zero width. It was relaxed on 7×7×1 k-points, and its energy is on 12×12×1. The DFT code's search for lower electronic states ran on each final structure, and included magnetic ones. HSE06, PBEsol and LDA repeated it as single points on r²SCAN's structures, at 300, 300 and 300 eV. The structures were scaled by 0.994 for PBEsol and 0.983 for LDA, which brings the pure host to that functional's own volume. HSE06 took the coarser mesh, and its energies add r²SCAN's change from that to the finer one. TASK gave band edges alone. There is no spin–orbit coupling, and no vibration or temperature. Neighbours are listed out to 2.85 Å, or to 1.22 times the nearest one's distance if that is more.", "known_errors": "Against measured intrinsic, I2 and single Shockley faults in 20 semiconductors, the median error was 10% (6 mJ/m²) in r²SCAN, 11% in HSE06, 18% in PBEsol and 29% in LDA. r²SCAN missed by a factor of 1.7 to 4.6 in ZnO, where it was low, and in GaN, InN, BeO, ZnS and ZnSe, where it was high. Other stackings' energies weren't checked. Cells half as long again moved 14 faults' energies by 1.2 mJ/m² (0.5%) on average, and at most by 9 (2.5%).", "fault_energy_mJ_per_m2": {"r2SCAN": 12.4, "HSE06": 5.6, "PBEsol": 12.8, "LDA": 16.3}, "agreement": "The methods agree on the sign. They span 10.7, or 91% of their mean size.", "beyond_DFT": {"about": "The random-phase approximation on r²SCAN's orbitals, in the DFT code, for unrelaxed and evenly spaced layers in a cell of 16 atoms, on 9×9×2 k-points, at 570 eV with screening to 300. The estimate adds its difference from r²SCAN there to r²SCAN's relaxed energy. On 19 measured faults such estimates had a median error of 16% (4 mJ/m²), against about 10% for r²SCAN.", "in_that_cell_mJ_per_m2": {"r2SCAN": 12.7, "RPA": 7.4}, "RPA_estimate_mJ_per_m2": 7.1}, "band_edges": {"about": "These are one-electron levels of the repeated cell, with no exciton. Each shift is from the perfect crystal's edge, aligned by the atoms' potentials midway between faults, and a narrowing over the gap means that the bands overlap. r²SCAN looked for the edges at the crystal's valleys and along lines of the plane's zone, and the other functionals took its best k-points, which are in the cell's first two reciprocal vectors. A share is a level's within 4 Å of a fault's middle, where 21% of the atoms lie. A level that the fault binds weakly or repels depends on the faults' spacing, and on the field that their steps of potential leave between them. A shift away from the gap comes from the repetition, and a lone fault has none. Against 12 measured falls of an exciton's energy at stacking faults, HSE06's narrowing had a median error of 23% (0.03 eV). It was within 15% for six of seven faults in 4H-SiC and 78% too large for the (4,1) fault, and 31 to 52% too small in GaN, ZnO and GaAs. Other boundaries' levels weren't checked. Cells half as long again moved five narrowings by 0.02 eV (14%) on average, and more than doubled 3C-SiC's, which is polar.", "HSE06": {"perfect_gap_eV": 3.376, "narrowing_eV": -0.006, "last_filled_level": {"shift_eV": 0.005, "share_near_a_fault": 0.3, "k_in_the_plane": [0.0, 0.0]}, "first_empty_level": {"shift_eV": 0.011, "share_near_a_fault": 0.18, "k_in_the_plane": [0.0, 0.0]}}, "r2SCAN": {"perfect_gap_eV": 2.709, "narrowing_eV": -0.007, "last_filled_level": {"shift_eV": 0.004, "share_near_a_fault": 0.28, "k_in_the_plane": [0.0, 0.0]}, "first_empty_level": {"shift_eV": 0.011, "share_near_a_fault": 0.18, "k_in_the_plane": [0.0, 0.0]}}, "TASK": {"perfect_gap_eV": 3.892, "narrowing_eV": -0.009, "last_filled_level": {"shift_eV": 0.004, "share_near_a_fault": 0.27, "k_in_the_plane": [0.0, 0.0]}, "first_empty_level": {"shift_eV": 0.014, "share_near_a_fault": 0.16, "k_in_the_plane": [0.0, 0.0]}}, "agreement_on_the_narrowing": "Every method is within 0.01 of zero."}, "rise_in_an_electron's_potential_energy_across_the_fault_towards_the_cation_face_eV": {"r2SCAN": 0.022, "HSE06": 0.029, "PBEsol": 0.016, "LDA": 0.007}, "at_the_fault_r2SCAN": {"energy_for_each_cell_of_the_plane_meV": 9.7, "area_of_that_cell_ang2": 12.58, "on_the_coarser_mesh_mJ_per_m2": 12.4, "expansion_along_the_normal_ang": 0.019, "before_relaxing_mJ_per_m2": 12.8, "layers_by_cubic_or_hexagonal_stacking": "cccccchhcccccc", "nearest_inequivalent_atoms": [{"element": "S", "height_ang": -3.51, "stacking": "cubic", "neighbours_ang": "4 Zn at 2.336", "bader_charge_e": -0.97}, {"element": "Zn", "height_ang": -2.73, "stacking": "hexagonal", "neighbours_ang": "4 S at 2.337", "bader_charge_e": 0.97}, {"element": "S", "height_ang": -0.39, "stacking": "hexagonal", "neighbours_ang": "4 Zn at 2.337", "bader_charge_e": -0.98}, {"element": "Zn", "height_ang": 0.39, "stacking": "hexagonal", "neighbours_ang": "4 S at 2.336", "bader_charge_e": 0.98}, {"element": "S", "height_ang": 2.73, "stacking": "hexagonal", "neighbours_ang": "4 Zn at 2.335", "bader_charge_e": -0.97}, {"element": "Zn", "height_ang": 3.51, "stacking": "cubic", "neighbours_ang": "4 S at 2.334", "bader_charge_e": 0.97}]}, "perfect_crystal_r2SCAN": {"space_group": "F-43m (216)", "unstrained_cell_to_which_the_indices_refer": {"a_ang": 5.39, "b_ang": 5.39, "c_ang": 5.39, "alpha": 90.0, "beta": 90.0, "gamma": 90.0}, "bulk_modulus_at_fixed_shape_and_sites_GPa": 79, "unstrained_gap_eV": 2.71, "atoms": [{"element": "S", "neighbours_ang": "4 Zn at 2.334", "bader_charge_e": -0.97}, {"element": "Zn", "neighbours_ang": "4 S at 2.334", "bader_charge_e": 0.97}]}, "structure_r2SCAN": {"space_group": "P3m1 (156)", "cell_ang": [[3.812, 0.0, 0.0], [1.906, 3.301, 0.0], [0.0, 0.0, 43.588]], "atoms_ang": ["Zn 0.000 0.000 -0.010", "S 0.000 0.000 2.325", "Zn 3.812 2.201 3.103", "S 3.812 2.201 5.437", "Zn 1.906 1.100 6.215", "S 1.906 1.100 8.549", "Zn 0.000 0.000 9.327", "S 0.000 0.000 11.661", "Zn 3.812 2.201 12.439", "S 3.812 2.201 14.773", "Zn 1.906 1.100 15.551", "S 1.906 1.100 17.885", "Zn 0.000 0.000 18.667", "S 0.000 0.000 21.005", "Zn 1.906 1.100 21.789", "S 1.906 1.100 24.127", "Zn 0.000 0.000 24.906", "S 0.000 0.000 27.240", "Zn 3.812 2.201 28.018", "S 3.812 2.201 30.352", "Zn 1.906 1.100 31.130", "S 1.906 1.100 33.464", "Zn 0.000 0.000 34.242", "S 0.000 0.000 36.576", "Zn 3.812 2.201 37.354", "S 3.812 2.201 39.688", "Zn 1.906 1.100 40.466", "S 1.906 1.100 42.800"]}, "run_times": ["r²SCAN relaxation of the perfect crystal, in the DFT code (2 atoms): 7 s on 8 vCPUs (AMD EPYC).", "r²SCAN relaxation of a fault, with single points of it and of the perfect crystal, in the DFT code (28 atoms): 82 s on 16 vCPUs (AMD EPYC).", "HSE06 single points on r²SCAN's structures, in the DFT code (28 atoms): 19 s on one H200.", "PBEsol search for the perfect crystal's volume, in the DFT code (2 atoms): 4 s on 8 vCPUs (AMD EPYC).", "PBEsol single points on r²SCAN's structures, in the DFT code (28 atoms): 32 s on 16 vCPUs (AMD EPYC).", "LDA search for the perfect crystal's volume, in the DFT code (2 atoms): 4 s on 8 vCPUs (AMD EPYC).", "LDA single points on r²SCAN's structures, in the DFT code (28 atoms): 31 s on 16 vCPUs (AMD EPYC).", "TASK single points on r²SCAN's structures, in the DFT code (28 atoms): 116 s on 16 vCPUs (AMD EPYC).", "r²SCAN single points with the RPA's energy, on short unrelaxed cells, in the DFT code (16 atoms): 56 s on one H200."]}